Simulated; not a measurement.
{"formula": "TiTaCrRh", "space_group": "F-43m", "property": "relaxed structure and formation energy", "method": {"name": "r²SCAN", "program": "dft", "known_error": "On alloys and other crystals with few anions or none in our tests, it missed measured formation enthalpies by 0.05 eV per atom and volumes by 1.5% on average. Its competing phases and elements may have used any of our builds. Put on one zero, their energies agreed within 0.13 meV per atom in nine of ten, but about one magnetic run in fifty ended in another state."}, "notes": ["A learned potential took the relaxation's first steps, and DFT finished it. No distortion of lower symmetry was looked for, except any that an order of spins or orbitals brings, so the crystal may be unstable against one.", "The values with spin–orbit coupling rest on a further run, with no atom moved. All the others leave it out.", "The hull is built from a list of measured and predicted phases of these elements, in the same method. Most of those were relaxed by a learned potential and then loosely by DFT, which in a few left the potential's cell as it was.", "In our tests the cohesive energies of 22 transition metals missed by 0.4 eV per atom on average, and a compound carries its elements' errors in proportion.", "The states at the Fermi level are averaged over about 0.1 eV.", "Our list of phases has no other structure of this formula, so none was compared.", "r²SCAN puts the magnetic metals Cr, Fe and Co too low in energy beside many of their compounds, so one that has been made can seem unstable, most of all where that element is among its competing phases. In our tests, the formation energies of CoSb, Co₂P, Zr₂Co, HfCo₂, FeGe, FeSi and Cr₃Si lay about 0.1 to 0.2 eV per atom above measured ones, but those of Pt's alloys with Cr or Fe (CrPt₃, FePt, FePt₃ and Fe₃Pt) lay about as far below."], "structure": {"cell": {"a": 6.171}, "sites": [["Ti", "4a", 0, 0, 0], ["Ta", "4b", 0.5, 0.5, 0.5], ["Cr", "4c", 0.25, 0.25, 0.25], ["Rh", "4d", 0.75, 0.75, 0.75]], "relaxed_in": "r²SCAN", "before_relaxation": {"source": "a calculated one from the Alexandria database", "space_group": "F-43m", "cell": {"a": 6.207}, "sites": [["Ti", "4a", 0, 0, 0], ["Ta", "4b", 0.5, 0.5, 0.5], ["Cr", "4c", 0.25, 0.25, 0.25], ["Rh", "4d", 0.75, 0.75, 0.75]]}}, "values": {"formation_energy_eV_per_atom": -0.329, "energy_above_hull_meV_per_atom": 95, "cohesive_energy_eV_per_atom": 5.72, "band_gap_eV": 0.0, "states_at_fermi_level_per_eV_per_atom": 0.28, "unenhanced_sommerfeld_coefficient_mJ_per_K2_per_mol_of_atoms": 0.67, "density_g_per_cm3": 10.85, "volume_Å3_per_atom": 14.69, "magnetic_order": "none", "formation_energy_with_spin_orbit_eV_per_atom": -0.334, "band_gap_with_spin_orbit_eV": 0.0, "states_at_fermi_level_with_spin_orbit_per_eV_per_atom": 0.25, "dimensions_of_bonding": 3, "is_polar": false, "nearest_neighbours_Å": {"Ta–Cr": 2.67, "Ti–Cr": 2.67, "Ti–Rh": 2.67}, "neighbours": {"Ti": "4 Cr at 2.67 Å, 4 Rh at 2.67 Å and 6 Ta at 3.09 Å", "Ta": "4 Cr at 2.67 Å, 4 Rh at 2.67 Å and 6 Ti at 3.09 Å", "Cr": "4 Ti at 2.67 Å, 4 Ta at 2.67 Å and 6 Rh at 3.09 Å", "Rh": "4 Ti at 2.67 Å, 4 Ta at 2.67 Å and 6 Cr at 3.09 Å"}, "lowest_mixture_of_other_formulas": [{"formula": "Ta3Rh", "space_group": "Pm-3n", "share_of_atoms": 0.333, "formation_energy_eV_per_atom": -0.364, "structure_is_by_analogy": true}, {"formula": "Ti2Rh", "space_group": "I4/mmm", "share_of_atoms": 0.25, "formation_energy_eV_per_atom": -0.667, "structure_is_from": "the Materials Project"}, {"formula": "Cr", "share_of_atoms": 0.25}, {"formula": "TiRh", "space_group": "Cmcm", "share_of_atoms": 0.167, "formation_energy_eV_per_atom": -0.814, "structure_is_by_analogy": true}], "energy_above_that_mixture_meV_per_atom": 95}, "notes_on_the_results": {"notes": ["The formation energy is relative to ω-Ti (lower in r²SCAN than its usual form), bcc Ta, antiferromagnetic bcc Cr and fcc Rh.", "No lower state came from starting with parallel or opposed spins.", "Its electrons could fill whole bands, but these overlap the next by at least 0.77 eV."]}, "run_times": {"relaxation_and_ground_state": ["The learned potential PET-OMat, first guess at the structure, which DFT may not use (4 atoms): 7 s on 4 vCPUs (Intel Xeon).", "r²SCAN single point, 11 runs: from 5 s (4 atoms, 8×8×8 k-mesh, light settings) to 66 s (16 atoms, 128 k-points, spin-polarised, light settings) on 4 vCPUs (Intel Xeon), summing to 3.9 min.", "r²SCAN relaxation, 2 runs (4 atoms): 11 s (9×9×9 k-mesh, 5 steps) and 18 s (15×15×15 k-mesh, 4 steps) on 4 vCPUs (Intel Xeon).", "r²SCAN single point with band energies, 4 runs (4 atoms, 9×9×9 k-mesh): from 5 s (bands at 17 k-points) to 16 s (bands at 379 k-points) on 4 vCPUs (Intel Xeon), summing to 41 s.", "r²SCAN single point with density of states (4 atoms, 13×13×13 k-mesh): 13 s on 4 vCPUs (Intel Xeon).", "r²SCAN+SOC single point with density of states (4 atoms, 13×13×13 k-mesh): 10 s on 16 vCPUs (Intel Xeon).", "Together these used 24 vCPU-minutes."]}}